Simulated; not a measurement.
{"formula": "K4ZrO4", "space_group": "P-1", "property": "Bader charges", "method": {"name": "r²SCAN, with Bader's analysis of the density", "program": "our DFT code", "known_error": "In our tests on over 100 crystals, our DFT code's and VASP's mean charges of an element differed by 0.01 e in the median, and by about 0.3 e at most, in perchlorates, where our DFT code's match a calculation with all the electrons."}, "notes": ["A Bader charge is not an oxidation state: in a salt it's usually smaller, and in an alloy it also counts how the atoms share the space.", "Our own script averages the atoms' charges, and gives any maximum of the density on a bond between two like atoms of a non-metal or metalloid to those atoms.", "The remaining notes are on the crystal's structure and ground state.", "The gap in r²SCAN is typically 20 to 30% too narrow, by our tests."], "structure": {"cell": {"a": 6.554, "b": 6.543, "c": 9.803, "alpha": 71.9, "beta": 80.4, "gamma": 67.22}, "sites": [["K", "2i", 0.2264, 0.457, 0.1124], ["K", "2i", 0.2387, 0.2593, 0.5214], ["K", "2i", 0.2678, 0.9036, 0.3268], ["K", "2i", 0.2715, 0.0151, 0.9406], ["Zr", "2i", 0.2794, 0.655, 0.7442], ["O", "2i", 0.0354, 0.7929, 0.8741], ["O", "2i", 0.1479, 0.6548, 0.5774], ["O", "2i", 0.4598, 0.3434, 0.8573], ["O", "2i", 0.4672, 0.8458, 0.694]], "relaxed_in": "r²SCAN", "starting_structure": "a calculated one from the Materials Project"}, "values": {"mean_charges_e": {"K": 0.82, "Zr": 2.39, "O": -1.42}, "mean_basin_volumes_Å3": {"K": 20.9, "Zr": 13.5, "O": 20.9}}, "ground_state": {"method": "r²SCAN", "program": "our DFT code", "energy_above_hull_meV_per_atom": 0, "magnetic_order": "none"}, "run_times": {"this_property": ["Our DFT code, r²SCAN single point with Bader charges (18 atoms, 120 k-points): 13 s on 16 vCPUs (AMD EPYC)."]}}